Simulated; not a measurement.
{"material": "amorphous Zr₀.₇La₀.₃O₁.₈₅ on monolayer MoS₂", "family": "amorphous insulators on monolayer channels", "design": {"channel": "MoS2", "host": "Zr", "guest": "La", "share": 0.3, "nitrogen": 0}, "what": "one periodic stack of amorphous Zr₀.₇La₀.₃O₁.₈₅ and monolayer MoS₂, with two interfaces", "formula": "La12Mo12Zr28H8O78S24", "method": "A stack is periodic, with one perfect trigonal prismatic sheet of 12 formula units between the two faces of a film of the insulator. The film was melted and quenched alone by the learned potential PET-MAD, with every mass set to 25 u, and four hydrogens on each face, which extra anions balance (two H₂O in an oxide). Restraints kept it within 21 Å, the anions apart, and each hydrogen on an anion near its face. That potential, with D3's dispersion, laid the sheet on the film and set the stack's height. Then r²SCAN+rVV10 relaxed its atoms for up to about eight steps at Γ, and r²SCAN at one other k-point lined up the sheet and the film's middle by the potentials at their atoms. The insulator's edges are medians over 6 cells of the glass alone, which PET-MAD quenched and r²SCAN relaxed. They are from PBE0 with 1/ε∞ of exact exchange, in one snapshot of PET-MAD's zero-point and 300 K vibrations. The sheet is cut from the 2H crystal, as r²SCAN+rVV10 relaxes that. Its edges are the free sheet's in HSE06, each moved as spin–orbit coupling moves r²SCAN's. The code is our DFT code, but for the crystal, the spin–orbit shifts and the glass's ε∞, which are VASP's.", "check_against_measurements": {"summary": "This method failed its check, against 20 barriers for holes by photoemission on MoS₂ and WS₂ of one or more layers. A change of insulator was 1.31 eV off (root mean square), where 0.5 was allowed and predicting no change gives 1.28. The values were 1.0 eV off, and the worst, one each of TiO₂ and ZnO, 2.5 eV. Three changes of channel on silica were 0.95 eV off, against 0.57. Six conduction edges by internal photoemission were from 0.4 eV too low to 1.4 eV too high. These figures are from before hydrogen was tethered to the anions in the melt. The channel's gap, which the barrier for electrons subtracts, is unchecked, as are the density, the permittivity and the bonds.", "properties": {}}, "caveats": ["The barriers rest on the dipoles of the film's faces, which the potential and the assumed amount of hydrogen set, and the standard errors leave that out. The potential feels no long-range field, and nothing keeps a film unpolarised. So a stack's barriers are for the film's middle, between faces whose own can differ by 2 eV. An insulator that is grown on a sheet may meet it quite differently, and its screening of the sheet's gap isn't included.", "A stack has a gap if r²SCAN gives it over 0.3 eV at its one k-point. The others are averaged in, and the mean is unsound if they are the majority.", "By our own rule, a cell is partly crystallised if its cations' strongest Bragg peak is over half a perfect crystal's. Glassy ones have 0.15 to 0.4 of it, and some lie between.", "The hybrid's gaps of these glasses can miss those of real films by about 2 eV either way. Silica's is 9.9 eV against a measured 8.9 (Afanas'ev and Stesmans, 2000).", "The quick quench leaves defects in some films, such as molecules of water, or silicon with under four anions."], "against_photoemission": "This very pair wasn't compared. In the check's ZrO₂ on monolayer MoS₂, the barrier for holes is 1.51 eV below one group's measured value. In the check's ZrO₂ on multilayer MoS₂, the barrier for holes is 0.23 eV above one group's measured value. Those two groups' measurements conflict by about 1.7 eV, once the calculated change with thickness is allowed for. This design may miss by another amount.", "this_stack": {"electron_barrier_ev": 2.615, "hole_barrier_ev": 1.023, "r2scan_gap_at_one_k_point_ev": 2.002}, "mean_of_all_stacks": {"electron_barrier_ev": 2.478, "hole_barrier_ev": 1.16, "percent_with_a_gap": 100.0}, "partly_crystallised": false, "strongest_bragg_peak_of_the_cations": 0.305, "closest_pair_across_without_hydrogen": {"atoms": "S–O", "angstrom": 2.74}, "hydrogens_on_no_anion": 0, "oxygens_with_two_or_more_hydrogens": 0, "quench_ps": 14.4, "structure_from_learned_potential": {"lattice_angstrom": [[11.0, 0.0, 0.0], [-5.5, 9.526, 0.0], [0.0, 0.0, 24.745]], "sites_fractional": [["Mo", 0.1446, 0.6547, 0.0552], ["S", 0.8127, 0.3225, 0.9934], ["S", 0.8108, 0.3232, 0.119], ["Mo", 0.3124, 0.9904, 0.0562], ["S", 0.979, 0.656, 0.9914], ["S", 0.9791, 0.6556, 0.1173], ["Mo", 0.1461, 0.1565, 0.0558], ["S", 0.8132, 0.8228, 0.9921], ["S", 0.8112, 0.8225, 0.1162], ["Mo", 0.3121, 0.4899, 0.0544], ["S", 0.9806, 0.1603, 0.9942], ["S", 0.9783, 0.1547, 0.119], ["Mo", 0.4787, 0.8215, 0.0544], ["S", 0.1438, 0.4884, 0.9924], ["S", 0.1485, 0.4918, 0.1179], ["Mo", 0.4796, 0.3232, 0.0555], ["S", 0.1472, 0.9912, 0.9927], ["S", 0.1457, 0.9901, 0.1184], ["Mo", 0.6442, 0.6547, 0.0543], ["S", 0.3121, 0.3218, 0.9922], ["S", 0.3131, 0.3247, 0.1181], ["Mo", 0.8126, 0.9902, 0.0545], ["S", 0.4786, 0.6559, 0.9911], ["S", 0.4787, 0.6556, 0.1169], ["Mo", 0.6452, 0.1556, 0.0557], ["S", 0.31, 0.8225, 0.9943], ["S", 0.3126, 0.8219, 0.118], ["Mo", 0.8118, 0.4898, 0.0553], ["S", 0.4791, 0.1556, 0.9933], ["S", 0.4797, 0.1572, 0.1189], ["Mo", 0.9807, 0.8232, 0.0547], ["S", 0.6454, 0.4883, 0.9921], ["S", 0.6455, 0.4911, 0.1182], ["Mo", 0.9796, 0.3241, 0.0569], ["S", 0.6458, 0.9904, 0.9916], ["S", 0.6444, 0.9866, 0.1169], ["O", 0.0144, 0.8216, 0.565], ["O", 0.715, 0.1659, 0.5877], ["Zr", 0.5596, 0.5363, 0.4863], ["O", 0.4782, 0.5396, 0.5623], ["O", 0.5219, 0.8918, 0.5936], ["La", 0.2958, 0.2096, 0.3158], ["O", 0.6802, 0.7467, 0.7318], ["Zr", 0.8809, 0.8816, 0.5165], ["La", 0.9051, 0.3708, 0.6391], ["O", 0.3515, 0.9356, 0.6824], ["O", 0.4198, 0.159, 0.6254], ["Zr", 0.656, 0.4215, 0.3459], ["O", 0.5184, 0.4091, 0.284], ["O", 0.4759, 0.2676, 0.3757], ["Zr", 0.0947, 0.9354, 0.4125], ["O", 0.2815, 0.4135, 0.3059], ["Zr", 0.2164, 0.7846, 0.3575], ["O", 0.3277, 0.684, 0.501], ["O", 0.1877, 0.0361, 0.8345], ["O", 0.709, 0.9197, 0.5221], ["O", 0.127, 0.8981, 0.7296], ["O", 0.6649, 0.9731, 0.6807], ["O", 0.8964, 0.362, 0.7451], ["Zr", 0.0393, 0.0849, 0.8236], ["O", 0.3536, 0.4542, 0.4535], ["O", 0.8649, 0.5023, 0.5729], ["Zr", 0.9531, 0.1329, 0.3527], ["Zr", 0.7649, 0.1454, 0.7534], ["La", 0.6983, 0.4417, 0.7379], ["O", 0.5726, 0.7243, 0.4502], ["O", 0.3714, 0.9265, 0.3007], ["O", 0.3242, 0.367, 0.6475], ["O", 0.9661, 0.4601, 0.4767], ["O", 0.8252, 0.4905, 0.2402], ["O", 0.1751, 0.5629, 0.3759], ["La", 0.1345, 0.2569, 0.4822], ["O", 0.9299, 0.6646, 0.6748], ["O", 0.9558, 0.2388, 0.4232], ["O", 0.6751, 0.2208, 0.6906], ["O", 0.4933, 0.7247, 0.8033], ["O", 0.1142, 0.3993, 0.6708], ["O", 0.7993, 0.8323, 0.6164], ["La", 0.8298, 0.9322, 0.2398], ["O", 0.4999, 0.6656, 0.3503], ["O", 0.623, 0.7403, 0.2318], ["Zr", 0.9337, 0.666, 0.2849], ["O", 0.3937, 0.8261, 0.4036], ["O", 0.9198, 0.1389, 0.6506], ["Zr", 0.6844, 0.6976, 0.8112], ["O", 0.4062, 0.9112, 0.8779], ["O", 0.7374, 0.6558, 0.3153], ["O", 0.2011, 0.3151, 0.8391], ["Zr", 0.2084, 0.0137, 0.5634], ["O", 0.8775, 0.8663, 0.4334], ["Zr", 0.5808, 0.9235, 0.847], ["O", 0.1423, 0.6483, 0.6179], ["O", 0.6463, 0.4795, 0.6439], ["O", 0.9531, 0.3169, 0.3231], ["Zr", 0.5004, 0.5812, 0.2777], ["O", 0.3174, 0.926, 0.5407], ["Zr", 0.1188, 0.2351, 0.6194], ["Zr", 0.7044, 0.7488, 0.3829], ["O", 0.9132, 0.8792, 0.7981], ["Zr", 0.3769, 0.2768, 0.8094], ["O", 0.4661, 0.2362, 0.8696], ["O", 0.3311, 0.6682, 0.6972], ["O", 0.9498, 0.0361, 0.8945], ["O", 0.5307, 0.4788, 0.7976], ["O", 0.8144, 0.6122, 0.8055], ["Zr", 0.9418, 0.4163, 0.399], ["Zr", 0.827, 0.3151, 0.2546], ["O", 0.7313, 0.3131, 0.4119], ["O", 0.7554, 0.6687, 0.5247], ["O", 0.9625, 0.8136, 0.225], ["O", 0.2858, 0.0006, 0.3825], ["O", 0.4624, 0.2262, 0.7469], ["O", 0.1386, 0.0523, 0.6414], ["O", 0.3382, 0.6079, 0.2388], ["Zr", 0.1605, 0.744, 0.6892], ["O", 0.7378, 0.1211, 0.8335], ["O", 0.2064, 0.189, 0.7497], ["O", 0.5686, 0.0644, 0.4739], ["O", 0.0253, 0.3929, 0.2256], ["Zr", 0.1528, 0.4858, 0.2849], ["La", 0.3123, 0.5796, 0.6069], ["O", 0.6923, 0.8294, 0.8704], ["Zr", 0.4963, 0.8856, 0.5112], ["La", 0.5317, 0.0829, 0.3792], ["O", 0.8831, 0.5287, 0.35], ["O", 0.1099, 0.0095, 0.4907], ["O", 0.1207, 0.6505, 0.7607], ["Zr", 0.5206, 0.7958, 0.7273], ["O", 0.7413, 0.1045, 0.2299], ["O", 0.6684, 0.2542, 0.308], ["O", 0.1177, 0.3724, 0.5649], ["La", 0.0979, 0.6706, 0.5201], ["Zr", 0.3674, 0.6318, 0.4188], ["O", 0.1239, 0.6627, 0.2873], ["O", 0.0442, 0.8313, 0.3383], ["O", 0.9646, 0.0778, 0.5553], ["Zr", 0.7613, 0.9966, 0.5995], ["Zr", 0.5392, 0.0641, 0.642], ["O", 0.7789, 0.9452, 0.3413], ["La", 0.9174, 0.9219, 0.7021], ["Zr", 0.8187, 0.6419, 0.6059], ["La", 0.1401, 0.445, 0.7566], ["O", 0.0346, 0.1162, 0.2844], ["Zr", 0.2866, 0.0937, 0.7023], ["La", 0.061, 0.791, 0.8176], ["O", 0.6611, 0.5515, 0.4137], ["O", 0.5557, 0.3649, 0.5218], ["O", 0.2645, 0.223, 0.5565], ["La", 0.7238, 0.3011, 0.5052], ["Zr", 0.4652, 0.3646, 0.5976], ["O", 0.1207, 0.1346, 0.3897], ["O", 0.553, 0.9673, 0.7686], ["O", 0.1072, 0.7609, 0.4326], ["O", 0.9297, 0.1164, 0.76], ["H", 0.3698, 0.8808, 0.2674], ["H", 0.3621, 0.6774, 0.2112], ["H", 0.6402, 0.0531, 0.2312], ["H", 0.9638, 0.7831, 0.1885], ["H", 0.2081, 0.3463, 0.8761], ["H", 0.3712, 0.8843, 0.9144], ["H", 0.8503, 0.9619, 0.8941], ["H", 0.436, 0.1419, 0.8815]]}, "structure_after_r2scan": {"lattice_angstrom": [[11.0, 0.0, 0.0], [-5.5, 9.526, 0.0], [0.0, 0.0, 24.745]], "sites_fractional": [["Mo", 0.1226, 0.6701, 0.0531], ["S", 0.7898, 0.3374, 0.9907], ["S", 0.7878, 0.3375, 0.1172], ["Mo", 0.2893, 0.0059, 0.0543], ["S", 0.9557, 0.6709, 0.9899], ["S", 0.9558, 0.6695, 0.1152], ["Mo", 0.1223, 0.1718, 0.0534], ["S", 0.7913, 0.8387, 0.9903], ["S", 0.79, 0.8389, 0.1158], ["Mo", 0.2894, 0.5052, 0.0526], ["S", 0.9568, 0.1753, 0.9913], ["S", 0.9559, 0.1706, 0.1173], ["Mo", 0.4561, 0.8372, 0.0521], ["S", 0.1211, 0.5031, 0.9899], ["S", 0.1255, 0.5068, 0.1167], ["Mo", 0.4564, 0.3386, 0.0532], ["S", 0.1237, 0.0062, 0.9902], ["S", 0.1226, 0.0059, 0.1169], ["Mo", 0.6232, 0.6713, 0.0528], ["S", 0.2891, 0.3375, 0.9898], ["S", 0.2898, 0.3394, 0.1163], ["Mo", 0.7901, 0.0057, 0.0528], ["S", 0.4566, 0.6708, 0.9889], ["S", 0.4567, 0.6716, 0.1151], ["Mo", 0.6223, 0.1708, 0.0534], ["S", 0.2871, 0.8386, 0.9915], ["S", 0.2901, 0.837, 0.1164], ["Mo", 0.7878, 0.5037, 0.0532], ["S", 0.4555, 0.1709, 0.9911], ["S", 0.4568, 0.1726, 0.1171], ["Mo", 0.9576, 0.8393, 0.0531], ["S", 0.6224, 0.5041, 0.9896], ["S", 0.6224, 0.5055, 0.1166], ["Mo", 0.9564, 0.3391, 0.0549], ["S", 0.6234, 0.0051, 0.9891], ["S", 0.6207, 0.002, 0.1151], ["O", 0.0258, 0.8185, 0.5664], ["O", 0.7266, 0.1605, 0.5868], ["Zr", 0.5678, 0.5337, 0.4891], ["O", 0.492, 0.5393, 0.5652], ["O", 0.5357, 0.8824, 0.5898], ["La", 0.3, 0.2054, 0.3179], ["O", 0.6906, 0.7414, 0.7327], ["Zr", 0.8978, 0.8787, 0.5178], ["La", 0.9092, 0.3616, 0.6388], ["O", 0.3578, 0.9302, 0.6802], ["O", 0.4291, 0.1552, 0.625], ["Zr", 0.6576, 0.416, 0.3506], ["O", 0.5233, 0.4056, 0.2878], ["O", 0.479, 0.2631, 0.3804], ["Zr", 0.102, 0.9305, 0.4128], ["O", 0.2852, 0.4107, 0.307], ["Zr", 0.2221, 0.7804, 0.356], ["O", 0.3329, 0.6739, 0.5028], ["O", 0.1939, 0.0366, 0.8389], ["O", 0.7304, 0.9189, 0.521], ["O", 0.1416, 0.8977, 0.7317], ["O", 0.6696, 0.9635, 0.6791], ["O", 0.8959, 0.3541, 0.7442], ["Zr", 0.0447, 0.0828, 0.8247], ["O", 0.3638, 0.4518, 0.4548], ["O", 0.8743, 0.4987, 0.574], ["Zr", 0.9606, 0.1319, 0.3553], ["Zr", 0.7673, 0.1354, 0.7512], ["La", 0.7087, 0.4369, 0.7398], ["O", 0.5755, 0.7282, 0.4533], ["O", 0.3897, 0.9094, 0.3022], ["O", 0.3328, 0.3597, 0.6495], ["O", 0.9715, 0.4615, 0.4765], ["O", 0.8297, 0.4865, 0.2388], ["O", 0.1792, 0.5594, 0.375], ["La", 0.1463, 0.2529, 0.4837], ["O", 0.9419, 0.6712, 0.6756], ["O", 0.9683, 0.2431, 0.4243], ["O", 0.6749, 0.2058, 0.689], ["O", 0.4997, 0.7182, 0.8028], ["O", 0.1205, 0.3897, 0.6708], ["O", 0.8091, 0.8266, 0.6168], ["La", 0.8232, 0.923, 0.2454], ["O", 0.5044, 0.6619, 0.3531], ["O", 0.6175, 0.7332, 0.2312], ["Zr", 0.9341, 0.6616, 0.2852], ["O", 0.396, 0.8198, 0.4076], ["O", 0.927, 0.1315, 0.652], ["Zr", 0.6916, 0.6935, 0.8123], ["O", 0.4007, 0.9001, 0.8743], ["O", 0.7421, 0.662, 0.3158], ["O", 0.2081, 0.3182, 0.8377], ["Zr", 0.2206, 0.0119, 0.5651], ["O", 0.887, 0.8643, 0.4333], ["Zr", 0.5808, 0.9162, 0.8454], ["O", 0.1475, 0.6417, 0.6193], ["O", 0.6577, 0.4739, 0.646], ["O", 0.9564, 0.3126, 0.3238], ["Zr", 0.5031, 0.5767, 0.2809], ["O", 0.3276, 0.9248, 0.5439], ["Zr", 0.1268, 0.2299, 0.6201], ["Zr", 0.7101, 0.7497, 0.3851], ["O", 0.9205, 0.8783, 0.8003], ["Zr", 0.3836, 0.2741, 0.8101], ["O", 0.469, 0.2297, 0.8712], ["O", 0.3365, 0.6613, 0.6979], ["O", 0.9528, 0.0469, 0.8958], ["O", 0.5396, 0.4758, 0.8001], ["O", 0.8244, 0.6109, 0.807], ["Zr", 0.9491, 0.4161, 0.3996], ["Zr", 0.8278, 0.3108, 0.2566], ["O", 0.7375, 0.3114, 0.4123], ["O", 0.7663, 0.6664, 0.525], ["O", 0.9558, 0.8084, 0.2249], ["O", 0.2898, 0.9964, 0.3768], ["O", 0.4721, 0.2248, 0.7485], ["O", 0.1487, 0.0496, 0.6433], ["O", 0.3416, 0.6032, 0.24], ["Zr", 0.1692, 0.74, 0.69], ["O", 0.7368, 0.1126, 0.8316], ["O", 0.2139, 0.1804, 0.7517], ["O", 0.5863, 0.0559, 0.4735], ["O", 0.0256, 0.3838, 0.2256], ["Zr", 0.1548, 0.4807, 0.2841], ["La", 0.3191, 0.575, 0.6067], ["O", 0.6967, 0.8289, 0.8703], ["Zr", 0.5213, 0.8719, 0.506], ["La", 0.5357, 0.0769, 0.3811], ["O", 0.8832, 0.5222, 0.3489], ["O", 0.1215, 0.0043, 0.4909], ["O", 0.1269, 0.6454, 0.7621], ["Zr", 0.5287, 0.7869, 0.7264], ["O", 0.744, 0.1032, 0.2267], ["O", 0.6682, 0.2488, 0.309], ["O", 0.1262, 0.3671, 0.5652], ["La", 0.1102, 0.6702, 0.5216], ["Zr", 0.367, 0.6243, 0.4201], ["O", 0.1242, 0.6564, 0.2863], ["O", 0.0485, 0.8231, 0.3384], ["O", 0.9796, 0.0739, 0.5573], ["Zr", 0.7722, 0.99, 0.5999], ["Zr", 0.5429, 0.052, 0.6375], ["O", 0.7809, 0.9469, 0.344], ["La", 0.9303, 0.9164, 0.7028], ["Zr", 0.8276, 0.6381, 0.6068], ["La", 0.1431, 0.4368, 0.7565], ["O", 0.0378, 0.1095, 0.2868], ["Zr", 0.2997, 0.0915, 0.7026], ["La", 0.0718, 0.7898, 0.8182], ["O", 0.6678, 0.5542, 0.4152], ["O", 0.5662, 0.3638, 0.5229], ["O", 0.2763, 0.2218, 0.5574], ["La", 0.7343, 0.2966, 0.5062], ["Zr", 0.4754, 0.3611, 0.5997], ["O", 0.1289, 0.1323, 0.3912], ["O", 0.556, 0.9576, 0.7667], ["O", 0.1183, 0.7607, 0.4324], ["O", 0.9377, 0.1147, 0.7606], ["H", 0.3953, 0.8568, 0.2722], ["H", 0.3778, 0.6741, 0.2125], ["H", 0.6426, 0.0514, 0.2283], ["H", 0.946, 0.7676, 0.1893], ["H", 0.2189, 0.3537, 0.8742], ["H", 0.358, 0.8728, 0.9095], ["H", 0.8529, 0.9741, 0.893], ["H", 0.431, 0.1316, 0.8801]]}, "definitions": "The barrier for holes is the channel's valence edge less the insulator's, and that for electrons is the insulator's conduction edge less the channel's. By our own rule, the glass's valence edge passes over one filled level for every 20 anions, which in oxides usually puts it 0.2 to 0.7 eV under the highest, and with nitrogen can put it further. Its conduction edge passes over up to as many empty levels that are spread over fewer than ten atoms.", "run_times": ["r²SCAN and HSE06 on the channel in our DFT code, 2 runs (3 to 12 atoms): 8 to 30 s each on 16 vCPUs (AMD EPYC, Intel Xeon).", "melt, quench and vibrations of the glass with PET-MAD, 6 runs (97 atoms): 1,274 to 2,112 s each on 4 vCPUs (AMD EPYC, Intel Xeon).", "r²SCAN relaxation of the glass in our DFT code, 6 runs (97 atoms): 145 to 419 s each on 16 vCPUs (AMD EPYC).", "levels of the glass in our DFT code, once with HSE06 and twice with dielectric-dependent PBE0, 6 runs (97 atoms): 240 to 477 s each on 16 vCPUs (AMD EPYC, Intel Xeon).", "melt and quench of the film with PET-MAD, 16 runs (126 atoms): 1,556 to 3,026 s each on 4 vCPUs (AMD EPYC).", "relaxation of the sheet on the film with PET-MAD and D3, 16 runs (162 atoms): 496 to 998 s each on 4 vCPUs (AMD EPYC).", "r²SCAN+rVV10 relaxation of the stack in our DFT code, 16 runs (162 atoms): 68 to 155 s each on 16 vCPUs (AMD EPYC, Intel Xeon)."]}